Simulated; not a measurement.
{"formula": "Zr3Co2Ru", "space_group": "P4/mmm", "property": "orbital make-up of the electronic states", "method": {"name": "r²SCAN, with Löwdin's projections of the states", "program": "our DFT code", "known_error": "In our tests on 61 crystals, our DFT code and VASP agreed within 0.05 eV on a centre and 1 point on a share nine times in ten, but another choice of orbitals often changes a share by 10 to 60% of itself, and typically moves a centre by 0.1 eV, or by 0.3 for an early metal's d and 0.7 for a metal's p."}, "notes": ["Our DFT code projects the states on free atoms' orbitals, made orthogonal by Löwdin's method, and our own script averages over energy, so counts and shares are approximate.", "A shell's centre is the mean energy of the middle 80% of its filled states, over all its element's atoms, and its marks are the means around their 10% and 90% points. Its count includes its share of the bonds, so a formally empty shell has one too.", "Energies are from the Fermi level, and states are counted down to −12 eV, or −17 for Zr 4d. A shell may have gaps between its marks, so its centre is a mean and needn't be a level. Weight in a distant band can pull a mark far out, and the centre too.", "Densities of states are of both spins, and are converged to about 5%, except beside narrow peaks and in dips. Those at the Fermi level are averaged over about 0.1 eV, so beside a steep edge they take in its tail.", "The rest of the states lies in shells that aren't named, such as most elements' outer s, or in no orbital, as between the atoms. Most metals' empty p shells aren't projected on, so their neighbours' counts and shares take in part of that weight.", "The remaining notes are on the crystal's structure and ground state.", "r²SCAN puts the magnetic metals Cr, Fe and Co too low in energy beside many of their compounds, so one that has been made can seem unstable, most of all where that element is among its competing phases.", "r²SCAN can give a metal moments that are too large, or that the real one lacks, and can choose the wrong order."], "values": {"filled_shells": {"Zr 4d": {"electrons_per_atom": 3.1, "centre_eV": -2.55, "lower_mark_eV": -4.3, "upper_mark_eV": -0.7}, "Co 3d": {"electrons_per_atom": 7.8, "centre_eV": -2.47, "lower_mark_eV": -3.8, "upper_mark_eV": -1.4}, "Ru 4d": {"electrons_per_atom": 7.4, "centre_eV": -2.74, "lower_mark_eV": -4.1, "upper_mark_eV": -1.5}}, "states_at_the_fermi_level_per_eV_per_atom": 0.46, "mean_states_per_eV_per_atom_in_ranges_from_the_fermi_level": {"−1.5 to 0 eV": 0.68, "−0.3 to 0 eV": 0.44, "0 to 0.3 eV": 0.6, "0 to 1.5 eV": 0.96}, "shares_at_the_fermi_level_percent": {"Zr 4d": 57, "Co 3d": 13, "Ru 4d": 9, "the rest": 20}, "states_at_the_fermi_level_per_eV_per_atom_of_its_element": {"Zr 4d": 0.53, "Co 3d": 0.19, "Ru 4d": 0.25}}, "structure": {"cell": {"a": 3.223, "c": 9.71}, "sites": [["Zr", "1a", 0, 0, 0], ["Zr", "2g", 0, 0, 0.3303], ["Co", "2h", 0.5, 0.5, 0.1663], ["Ru", "1d", 0.5, 0.5, 0.5]], "relaxed_in": "r²SCAN", "starting_structure": "a calculated one from the Alexandria database"}, "ground_state": {"method": "r²SCAN", "program": "our DFT code", "energy_above_hull_meV_per_atom": 6, "magnetic_order": "ferromagnetic"}, "notes_on_the_results": {"notes": ["Within 1.5 eV of the Fermi level the density of states, per eV and atom and averaged over about 0.1 eV, is highest (1.77) at the lower end of that range. Within 1.5 eV of the Fermi level it is lowest (0.43) at −0.70 eV."]}, "run_times": {"this_property": ["Our DFT code, r²SCAN single point with density of states (6 atoms, 484 k-points, 2,800-point k-mesh for the density of states, spin-polarised): 24 s on 16 vCPUs (AMD EPYC)."]}}